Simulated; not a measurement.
{"formula": "VCl3", "space_group": "P-1", "property": "dielectric response", "method": {"name": "r²SCAN+U+rVV10 (U = 1 eV on V) finite displacements for the vibrations and the Born charges, by forces and Berry phases, and HSE06 perturbation theory for the electronic permittivity, at 0 K, in its magnetic order", "program": "dft", "known_error": "In our tests of this method on magnetic insulators in which HSE06 gave a value, most of them with a U, the electronic permittivity was typically 5% from the measured one (12 crystals, whose mean errors reached 10%), and the static one typically 7% (15, many measured at room temperature, whose mean errors reached 21%), but no tested crystal was made of layers or chains."}, "notes": ["Perturbation theory here doesn't take r²SCAN with spin, so the electronic permittivity is HSE06's, on the same structure.", "The indices and the reflectance, at normal incidence, hold well below the gap and above the vibrations, and the polarisability is by Clausius and Mossotti's relation. A single permittivity is a mean over directions, and the single index and the reflectance follow from the mean electronic permittivity. The principal indices are listed lowest first, and the birefringence is their spread.", "Tensors have x along a and y in the plane of a and b, and a Born tensor is that of the atom at its site's listed position, with a row for each direction of the field. An element's sites are numbered in the structure's order.", "The listed frequencies are harmonic, at Γ and transverse, with each degenerate set given once. Stability away from Γ wasn't calculated.", "The remaining notes are on the crystal's structure and ground state.", "In our tests on five chlorides and bromides, the gap in r²SCAN with a U was up to 1.5 eV too narrow.", "r²SCAN+U+rVV10 can choose the wrong magnetic order, or give one to a crystal that really has none.", "With a U, an order of the d orbitals can distort a crystal far more than it really does."], "caution": "Some of these results are doubtful; see the notes after them.", "structure": {"cell": {"a": 6.045, "b": 6.046, "c": 6.729, "alpha": 64.07, "beta": 63.37, "gamma": 61.17}, "sites": [["V", "2i", 0.1708, 0.171, 0.0005], ["Cl", "2i", 0.0661, 0.4189, 0.2364], ["Cl", "2i", 0.2229, 0.9326, 0.7671], ["Cl", "2i", 0.4251, 0.7763, 0.2366]], "relaxed_in": "r²SCAN+U+rVV10 (U = 1 eV on V)", "starting_structure": "a measured one from the Crystallography Open Database"}, "values": {"static_permittivity": 5.64, "electronic_permittivity": 3.62, "ionic_permittivity": 2.02, "refractive_index": 1.9, "principal_refractive_indices": [1.752, 1.972, 1.976], "birefringence": 0.224, "reflectance_below_the_gap": 0.097, "electronic_polarisability_Å3_per_formula_unit": 10.3, "static_permittivity_tensor": [[6.85, 0.3, -0.26], [0.3, 6.49, 0.41], [-0.26, 0.41, 3.57]], "electronic_permittivity_tensor": [[3.89, 0.02, -0.08], [0.02, 3.87, 0.13], [-0.08, 0.13, 3.1]], "born_charges_e": [{"site": "V", "mean": 2.97, "tensor": [[3.64, 0.22, -0.25], [0.21, 3.39, 0.42], [-0.22, 0.34, 1.89]]}, {"site": "Cl1", "mean": -0.96, "tensor": [[-0.57, -0.02, -0.28], [-0.11, -1.69, -0.24], [-0.27, -0.2, -0.63]]}, {"site": "Cl2", "mean": -1.04, "tensor": [[-1.59, -0.6, 0.19], [-0.6, -0.91, -0.31], [0.18, -0.28, -0.63]]}, {"site": "Cl3", "mean": -0.97, "tensor": [[-1.48, 0.4, 0.35], [0.5, -0.79, 0.13], [0.31, 0.14, -0.64]]}], "infrared_active_frequencies_cm-1": [118, 159, 165, 233, 246, 277, 286, 314, 366], "permittivity_that_each_adds": [0.0, 0.07, 0.16, 0.07, 0.01, 0.7, 0.48, 0.33, 0.2], "other_optical_frequencies_cm-1": [98, 103, 140, 148, 193, 206, 224, 236, 280, 293, 330, 342], "highest_polar_longitudinal_frequency_cm-1": 403}, "ground_state": {"method": "r²SCAN+U+rVV10", "program": "dft", "energy_above_hull_meV_per_atom": 0, "magnetic_order": "antiferromagnetic"}, "notes_on_the_results": {"notes": ["Light that passes straight through the layers has indices of 1.963 and 1.976, which differ by 0.013.", "For a field straight across the layers the static permittivity is 3.57. Of the 2.02 that the ions add to the mean permittivity, 0.70 comes from the vibration at 277 cm⁻¹ (kinetic energy 56% V and 44% Cl), 0.48 from that at 286 cm⁻¹ (75% Cl and 25% V) and 0.33 from that at 314 cm⁻¹ (73% Cl and 27% V). The lowest vibration that adds 0.1 or more is at 165 cm⁻¹ (85% Cl and 15% V), and adds 0.16. The polar vibrations' mean frequency, weighted by what each adds and taken over inverse squares, is 268 cm⁻¹. That leaves out those under 165 cm⁻¹, which together add only 0.07.", "The lowest optical vibration's kinetic energy is 99% Cl, and the highest one's 62% V and 38% Cl.", "Where the gap without exact exchange is narrow or closed, as it is here, HSE06's electronic permittivity can be far off.", "The structure's symmetry forbids piezoelectricity.", "For comparison, the crystal was relaxed again and calculated wholly in PBEsol, with a U of 2.4 eV on V, without dispersion forces. Its volume there is 8.7% larger. Its gap on the k-mesh is then 1.46 eV. That gives a mean electronic permittivity of 3.74 and a static one of 5.55, with the lowest vibration at 81 cm⁻¹. That relaxation, and any run in PBEsol with phonons or Berry phases, count in this record's times, but not in its values.", "The remaining notes are on the crystal's structure and ground state.", "The crystal's relaxation began in space group R-3 with 8 atoms in the primitive cell, and didn't keep that symmetry."]}, "run_times": {"this_property": ["r²SCAN+U+rVV10 finite-difference Γ-point phonons with their ground state (16 atoms, 75 k-points, spin-polarised): 13 min on 16 vCPUs (AMD EPYC).", "r²SCAN+U+rVV10 single point with Berry-phase polarisation, 25 runs (16 atoms, 144 k-points, spin-polarised): 23 to 88 s each on 16 vCPUs, summing to 28 min.", "HSE06 single point (16 atoms, 24 k-points, spin-polarised): 18 min on 16 vCPUs (AMD EPYC).", "HSE06 DFPT permittivity and Born charges with their ground state (16 atoms, 24 k-points, spin-polarised): 95 min on 32 vCPUs (AMD EPYC).", "PBEsol+U single point, 4 runs (16 atoms, spin-polarised): from 9 s (18 k-points, light settings) to 27 s (32 k-points) on 4 vCPUs (AMD EPYC), summing to 63 s.", "PBEsol+U search for the lowest filling of the orbitals, 2 runs (16 atoms, spin-polarised, light settings): 9 s (6 k-points) and 59 s (12 k-points) on 4 vCPUs (AMD EPYC).", "PBEsol+U relaxation, 3 runs (16 atoms, spin-polarised): from 10 s (24 k-points, 2 steps) to 29 s (32 k-points, 11 steps) on 16 vCPUs (AMD EPYC), summing to 58 s.", "PBEsol+U single point with band energies, 2 runs (16 atoms, 90 k-points, spin-polarised): 15 s (bands at 15 k-points) and 21 s (bands at 103 k-points) on 16 vCPUs (AMD EPYC).", "PBEsol+U DFPT Γ-point phonons, permittivity and Born charges with their ground state (16 atoms, 75 k-points, 144-point k-mesh for the field's response in a reduced basis, spin-polarised): 60 min on 16 vCPUs (AMD EPYC).", "Together these used 83 vCPU-hours."]}}